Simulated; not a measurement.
{"formula": "Hf3Pd2Si3", "space_group": "Cmcm", "property": "optical response and colour of a metal", "method": {"name": "r²SCAN", "program": "dft", "known_error": "In our tests on 21 metals, its reflectance near 633 nm missed the measured one by 4 percentage points in the median, but by 19 to 28 in copper, TiN and AuAl₂, and in an earlier test by 38 in VN."}, "notes": ["The spectrum is that of independent particles, without local fields or spin–orbit coupling. The free electrons' damping isn't calculated, but taken as 0.1 eV. The transitions between bands are smeared by 0.1 eV, and their lifetimes, which would smooth peaks and dips, are left out.", "A reflectance is a flat surface's at normal incidence, and the colour is that of its mirror reflection in daylight. They and ε are means over polarisations. The film is free-standing and has that mean ε, and the sunlight is AM1.5G. The sphere is far smaller than the wavelength, and a value for a range is a mean over photon energy.", "The lowest plasmon is taken as the first energy at which ε₁ rises through zero with an ε₂ under 2, or under 5 if that zero is sharp. The strongest peak of energy loss can lie far higher. Over 8 eV ε₁ often grazes zero, so the plasmon can be many eV wide, and another zero could have counted. Its energy hasn't been tested against measurement."], "values": {"unscreened_plasma_energy_of_free_electrons_eV": 3.29, "least_unscreened_plasma_energy_over_polarisations_eV": 2.69, "polarisation_of_plasmon_and_onset": "along b", "lowest_plasmon_eV": 18.4, "interband_onset_eV": null, "reflectance_percent": {"450 nm": 49, "550 nm": 49, "633 nm": 53, "650 nm": 53}, "permittivity_at_633_nm": {"ε1": 3.7, "ε2": 22}, "interband_ε2": {"0.5 eV": 22, "0.75 eV": 26, "1 eV": 26, "1.25 eV": 26, "1.5 eV": 23, "2 eV": 21, "3 eV": 14, "5 eV": 9.7}, "colour_CIELAB": {"L*": 75, "a*": 3, "b*": 1, "C*": 3}, "sunlight_absorbed_by_an_opaque_piece_percent": 48, "daylight_through_a_10_nm_film_percent": 24, "width_of_hyperbolic_range_eV": 0.0, "absorption_of_a_small_sphere_in_water_um2_per_um3": {"400 to 700 nm": 13, "700 to 1350 nm": 4.6}, "mean_interband_ε2_from_800_to_2500_nm": 25}, "structure": {"cell": {"a": 3.892, "b": 10.368, "c": 13.006}, "sites": [["Hf", "4c", 0, 0.1356, 0.25], ["Hf", "8f", 0, 0.4347, 0.1218], ["Pd", "8f", 0, 0.2764, 0.5849], ["Si", "4c", 0, 0.8447, 0.25], ["Si", "8f", 0, 0.0989, 0.042]], "relaxed_in": "r²SCAN", "starting_structure": "a calculated one from the Open Quantum Materials Database"}, "ground_state": {"method": "r²SCAN", "program": "dft", "energy_above_hull_meV_per_atom": 35, "magnetic_order": "none"}, "notes_on_the_results": {"notes": ["The free electrons' plasma energy is 3.29 eV (2.7 along a, 3.9 along b and 3.1 along c). The plasmon is given for light polarised along b, where the crystal conducts best. That polarisation's ε₁ first rises through zero at 0.84 eV, but with an ε₂ of 23 that is too damped to count as a plasmon. The lowest zero that is sharp, or has little loss, is the plasmon at 18.40 eV.", "Up to 8 eV, the mean ε₂ of the transitions between bands has a local peak of 27 at 0.9 eV. For light polarised along b, the ε₂ of the transitions between bands is already over 1 at 0.3 eV, the lowest energy that is looked at, so no onset is given. A clear window, in which it stays under 1 just above the plasmon, is looked for only where the plasmon lies under 5 eV.", "The absorption of a small sphere of it in water has no strong, clear peak between 0.5 and 5 eV, but rises to 46 μm² per μm³ by 5 eV. The sphere's plasmon needs ε₁ near −3.5 and a small ε₂.", "From 5.68 eV to 6.74 eV, ε₁ is negative for one polarisation and positive for another, and that is the widest of several such stretches. But to count as hyperbolic it has to be larger in size than ε₂ in both, and no such range is 0.05 eV wide. Within that stretch it comes nearest at 6.32 eV, where ε is −0.64 + 8.2i along a, 1.1 + 8.1i along b and −1.1 + 8.4i along c."]}, "run_times": {"this_property": ["r²SCAN single point with independent-particle optics (16 atoms, 288 k-points, 144-point k-mesh for the optics, 257 bands, k·p interpolation between the k-points): 2.2 min on 16 vCPUs (Intel Xeon)."]}}